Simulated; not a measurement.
{"formula": "AgCu2PSe4", "space_group": "I-42m", "property": "point defect", "of": {"defect": "Se vacancy"}, "method": {"name": "r²SCAN supercell at one k-point, searched from several starting structures in PBEsol, corrected for its size, and set against HSE06's band edges", "program": "VASP 6.6.1, with our DFT code for the band edges and the permittivity, and pydefect 0.10.1 for the correction", "known_error": "Seven anion vacancies' levels were 0.6 eV from measured ones on average; formation energies were 0.5 eV off for Schottky and Frenkel pairs, nearly all in halides, and a like calculation of neutral oxygen vacancies was 0.8 eV off."}, "notes": ["The remaining notes are on the crystal's structure and ground state.", "r²SCAN puts Cu's and Ag's filled d levels too high, so such a compound's gap is typically 0.6 to 1.1 eV too narrow, and can close."], "caution": "Some of these results are doubtful; see the notes after them.", "values": {"host_band_gap_eV": 1.25, "stable_charges": [0], "further_charges_may_be_stable": true, "transition_levels": [], "formation_energy_with_fermi_level_at_valence_band_top_eV": {"0": 1.24}, "formation_energy_with_fermi_level_in_mid_gap_eV": 1.24, "growth_for_these_energies": {"favours_the_defect": "most", "chemical_potentials_from_elements_at_0_K_eV": {"Se": -0.12}, "in_equilibrium_with": ["solid Ag₂PSe₃ from the Materials Project", "solid Cu₃PSe₄ from the Materials Project", "solid Ag₇PSe₆ from the Materials Project"]}, "opposite_growth": {"chemical_potentials_from_elements_at_0_K_eV": {"Se": 0.0}, "in_equilibrium_with": ["elemental Se"], "adds_to_formation_energy_eV": 0.12}}, "structure": {"cell": {"a": 5.788, "c": 10.389}, "sites": [["Ag", "2a", 0, 0, 0], ["Cu", "4d", 0, 0.5, 0.25], ["P", "2b", 0, 0, 0.5], ["Se", "8i", 0.2214, 0.2214, 0.3693]], "relaxed_in": "r²SCAN", "starting_structure": "a calculated one from the Alexandria database"}, "ground_state": {"method": "r²SCAN", "program": "our DFT code", "energy_above_hull_meV_per_atom": 0, "magnetic_order": "none"}, "notes_on_the_results": {"notes": ["Charges from +2 to 0 were calculated, in a supercell of 48 atoms whose images lie 10.5 Å apart. There, at one mean-value k-point, away from Γ, VASP relaxed six defect structures with PBEsol, and then, with r²SCAN, the best at each charge that the defect held. A relaxation stops, often at its first step in the second functional, once it is predicted to gain under 4 meV more in the first or 8 meV in the second, and that gain is counted. One that runs out of steps may have up to 50 meV left. The size correction (after Kumagai and Oba) uses a static permittivity of 12.1 to 12.3 by axis, from our DFT code's perturbation theory with r²SCAN. That functional gives this crystal a direct gap of only 0.53 eV, so the permittivity is a rough one, from a coarse k-mesh that avoids the points of high symmetry.", "Aligned by the mean electrostatic potential, HSE06's valence-band top lies 0.52 eV below r²SCAN's, and its conduction-band bottom 0.21 eV above r²SCAN's, whose gap is 0.53 eV with the supercell's settings. Unless it is said below, a deep level stays put while those edges move, so its depth changes by that edge's shift.", "The defect is neutral at every Fermi level, with no level in the gap.", "At a charge of 0, its nearest P (at first 2.26 Å away) moves about 0.25 Å inwards, its 2 nearest Cu (at first 2.40 Å away) move about 0.8 Å outwards, and its nearest Ag (at first 2.65 Å away) moves about 0.7 Å outwards.", "No run was made at a negative charge, since the search stops where PBEsol shows no level of the defect's own for more electrons, so such a state isn't ruled out."]}, "run_times": {"this_property": ["Our DFT code, r²SCAN single point (8 atoms, 75 k-points): 7 s on 4 vCPUs (AMD EPYC).", "Our DFT code, HSE06 single point with band energies (8 atoms, 5×5×5 k-mesh, bands at 4 k-points): 80 s on 16 vCPUs (AMD EPYC).", "Our DFT code, r²SCAN single point with band energies (8 atoms, 5×5×5 k-mesh, bands at 4 k-points): 10 s on 4 vCPUs (AMD EPYC).", "Our DFT code, r²SCAN DFPT permittivity and Born charges with their ground state (8 atoms, 75 k-points): 11 min on 4 vCPUs (AMD EPYC).", "Our DFT code, r²SCAN DFPT Γ-point phonons with their ground state (8 atoms, 75 k-points): 11 min on 16 vCPUs (AMD EPYC).", "pydefect, finite-size charge corrections, 3 runs: 2 to 3 s each on 4 vCPUs (AMD EPYC), summing to 8 s.", "Its runs, timed or not, include those on the perfect crystal, and any on an element, but not those behind its hull of competing phases."]}}